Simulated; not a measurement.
{"formula": "Ca2ZnAsP", "space_group": "Cmc2_1", "property": "lattice thermal conductivity", "of": {"temperature_K": 300}, "method": {"name": "the phonons' Boltzmann equation with three-phonon, four-phonon and isotope scattering, and wave-like tunnelling between branches, on forces from r²SCAN", "program": "The DFT code, phono3py 4.13 and FourPhonon 1.3, with our own scripts for the force constants", "known_error": "In our test of r²SCAN near 300 K on 44 crystals that are bonded in three dimensions, it lay typically 13% above single crystals' measured values and 50% above polycrystals', and one in ten was off by a factor of 2."}, "notes": ["The crystal is taken as perfectly ordered, and any mixing of its elements on one kind of site, as in a solid solution, would usually lower the conductivity, and greatly if their masses differ widely.", "The conductivity is a mean over directions, for the perfect lattice as it is at 0 K, whether or not that survives to this temperature.", "The force constants were fitted to the forces in 142 randomly displaced supercells, with Born charges found by perturbation theory with r²SCAN.", "The strongest bonds set the cubic forces' share, which says little of a loosely held atom.", "The carriers' medians are weighted by the heat that each mode carries, and that of the free path needn't be the product of the other two. These medians follow whichever modes still carry the heat, so more scattering can raise them.", "The carriers' speed along a direction is only its part that way, and the figures that name no direction are of the mean.", "Branches are counted from the lowest at each wavevector.", "The phonons' mesh has 810 wavevectors, and a listed mode's share of the heat is that of all its equivalent wavevectors together. The modes nearest Γ also stand for the longer waves that the mesh misses, so their shares, and those of the lowest frequencies, depend on the mesh.", "Tunnelling between branches is in the conductivity, and is left out of the shares of the heat and of the medians.", "An element's sites are numbered in the order in which the structure lists them.", "Wavevectors q are in the reciprocal axes of the conventional cell. After ≡ comes the shortest equivalent one.", "The remaining notes are on the crystal's structure and ground state.", "The gap in r²SCAN is typically 20 to 30% too narrow, by our tests."], "structure": {"cell": {"a": 4.108, "b": 15.558, "c": 7.16}, "sites": [["Ca", "4a", 0, 0.0335, 0], ["Ca", "4a", 0, 0.2079, 0.3452], ["Zn", "4a", 0, 0.4044, 0.1561], ["As", "4a", 0, 0.4347, 0.7932], ["P", "4a", 0, 0.169, 0.7381]], "relaxed_in": "r²SCAN", "starting_structure": "a calculated one from the Open Quantum Materials Database"}, "values": {"conductivity_W_per_m_K": 2.9, "conductivity_by_axis_W_per_m_K": {"a": 4.2, "b": 1.8, "c": 2.8}, "isotopically_pure_conductivity_W_per_m_K": 2.9, "conductivity_in_100_nm_grains_W_per_m_K": 2.2, "conductivity_by_axis_within_one_100_nm_grain_W_per_m_K": {"a": 3.1, "b": 1.3, "c": 2.0}, "frequency_below_which_heat_is_carried_in_100_nm_grains_cm-1": {"50%": 70, "90%": 178}, "percent_of_heat_by_the_lowest_three_branches_in_100_nm_grains": 64, "lattice_thermal_diffusivity_mm2_per_s": 1.7, "isochoric_heat_capacity_MJ_per_m3_K": 1.69, "heat_carriers": {"median_free_path_nm": 23, "median_speed_km_per_s": 2.7, "median_lifetime_ps": 7.7, "percent_of_heat_capacity_that_carries_half_the_heat": 1.0}, "heat_carriers_along_the_best_direction": {"median_speed_km_per_s": 2.2, "median_lifetime_ps": 7.4, "percent_of_heat_capacity_that_carries_half_the_heat": 0.8}, "heat_carriers_along_the_worst_direction": {"median_speed_km_per_s": 2.1, "median_lifetime_ps": 9.0, "percent_of_heat_capacity_that_carries_half_the_heat": 0.27}, "frequency_below_which_heat_is_carried_cm-1": {"50%": 57, "90%": 159}, "percent_of_heat_by_frequency_cm-1": {"0 to 25": 13, "25 to 50": 29, "50 to 75": 23, "75 to 100": 10, "100 to 125": 7, "125 to 150": 5, "150 to 175": 4, "175 to 200": 2, "200 to 225": 3, "over 225": 3}, "percent_of_heat_by_branch": {"1": 22, "2": 23, "3": 27, "4": 2, "5": 2, "6": 2, "7 to 30": 21}, "modes_that_carry_the_most_heat": [{"branch": 3, "at": "q = (1/15, 0, 0)", "equivalent_wavevectors": 2, "frequency_cm-1": 32, "speed_km_per_s": 5.8, "lifetime_ps": 42, "percent_of_heat": 3.8}, {"branch": 3, "at": "q = (1/15, 0, 1/9)", "equivalent_wavevectors": 4, "frequency_cm-1": 42, "speed_km_per_s": 5.5, "lifetime_ps": 19, "percent_of_heat": 2.8}, {"branch": 3, "at": "q = (0, 0, 1/9)", "equivalent_wavevectors": 2, "frequency_cm-1": 25, "speed_km_per_s": 4.6, "lifetime_ps": 52, "percent_of_heat": 2.8}, {"branch": 1, "at": "q = (1/15, 0, 1/9)", "equivalent_wavevectors": 4, "frequency_cm-1": 23, "speed_km_per_s": 2.9, "lifetime_ps": 44, "percent_of_heat": 1.8}, {"branch": 3, "at": "q = (1/15, 1/3, 1/9)", "equivalent_wavevectors": 8, "frequency_cm-1": 54, "speed_km_per_s": 4.9, "lifetime_ps": 7.4, "percent_of_heat": 1.8}, {"branch": 2, "at": "q = (1/15, 1/3, 1/9)", "equivalent_wavevectors": 8, "frequency_cm-1": 33, "speed_km_per_s": 3.0, "lifetime_ps": 19, "percent_of_heat": 1.7}, {"branch": 3, "at": "q = (0, 1/3, 1/9)", "equivalent_wavevectors": 4, "frequency_cm-1": 43, "speed_km_per_s": 4.6, "lifetime_ps": 14, "percent_of_heat": 1.7}, {"branch": 2, "at": "q = (1/15, 0, 0)", "equivalent_wavevectors": 2, "frequency_cm-1": 19, "speed_km_per_s": 3.5, "lifetime_ps": 51, "percent_of_heat": 1.7}], "heat_capacity_weighted_anharmonic_linewidth_percent_of_frequency": 1.5, "cubic_forces_at_classical_thermal_displacements_percent_of_harmonic": 19, "four_phonon_percent_of_heat_carrying_phonons_scattering": 6, "tunnelling_percent_of_conductivity": 6}, "ground_state": {"method": "r²SCAN", "program": "dft", "energy_above_hull_meV_per_atom": 0, "magnetic_order": "none"}, "notes_on_the_results": {"notes": ["The conductivity would be 7% higher without four-phonon scattering, and 1% lower in the relaxation-time approximation.", "Our own correction for the longest sound waves, which phono3py's mesh samples poorly, gives 11% of the conductivity.", "The grains' walls are taken to scatter every phonon. The conductivity in grains includes 0.17 W/(m K) of tunnelling, which was calculated again with the walls' scattering added to the modes' widths. The values by axis within one grain include tunnelling.", "Tunnelling isn't calculated again for the mean values without four-phonon scattering and with one isotope of each element, but is held at 0.17 W/(m K).", "By the fitted force constants, the lowest optical mode at Γ is 93 cm⁻¹, moving the atoms mostly along b, with 45% of its kinetic energy on Zn, 31% on As and 15% on Ca (11% on Ca2); and the lowest mode of the waves that double the cell, at the zone-boundary point q = (1, 0, 0) ≡ (0, 1, 0), is 48 cm⁻¹, moving the atoms mostly along c, with 38% of its kinetic energy on As, 34% on Zn and 22% on Ca (18% on Ca1). A mode can be low because its atoms are heavy, so these shares needn't show which atom is held most loosely.", "A separate calculation of its harmonic spectrum, by frozen waves, found no imaginary mode at its own wavevectors."]}, "run_times": {"this_property": ["Drawing of randomly displaced supercells: 2 s on 4 vCPUs (AMD EPYC).", "r²SCAN single point, 94 runs: from 7 s (40 atoms, 2×2×2 k-mesh) to 38 s (50 atoms, 3×3×3 k-mesh) on 16 vCPUs (AMD EPYC), summing to 19 min.", "r²SCAN single point, 52 runs: from 13 s (30 atoms, 2×2×2 k-mesh) to 23 s (50 atoms, 4 k-points) on 4 vCPUs (AMD EPYC), summing to 15 min.", "r²SCAN DFPT permittivity and Born charges with their ground state (10 atoms, 144 k-points, further k-points of its own for the field's response): 38 s on 16 vCPUs (AMD EPYC).", "phono3py and FourPhonon, phonon Boltzmann transport with three-phonon scattering and randomly sampled four-phonon processes, after a fit of force constants to given forces (10 atoms, 810 three-phonon q-points): 3.1 min on 16 vCPUs (AMD EPYC).", "Together these used 7.2 vCPU-hours."]}}